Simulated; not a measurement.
{"formula": "PbIn2ThBr8", "space_group": "P2/m", "property": "orbital make-up of the electronic states", "method": {"name": "r²SCAN+rVV10, with Löwdin's projections of the states", "program": "our DFT code", "known_error": "In our tests on 61 crystals, our DFT code and VASP agreed within 0.05 eV on a centre and 1 point on a share nine times in ten, but another choice of orbitals often changes a share by 10 to 60% of itself, and typically moves a centre by 0.1 eV, or by 0.3 for an early metal's d and 0.7 for a metal's p."}, "notes": ["Our DFT code projects the states on free atoms' orbitals, made orthogonal by Löwdin's method, and our own script averages over energy, so counts and shares are approximate.", "A shell's centre is the mean energy of the middle 80% of its filled states, over all its element's atoms, and its marks are the means around their 10% and 90% points. Its count includes its share of the bonds, so a formally empty shell has one too.", "Energies are from the valence-band top, and states are counted down to −12 eV, or −17 for Pb 6s, Pb 6p, In 5s, In 5p, Th 6d and Br 4p. A shell may have gaps between its marks, so its centre is a mean and needn't be a level. Weight in a distant band can pull a mark far out, and the centre too.", "The shares of the highest filled and the lowest empty state are means over any states that are degenerate with them. Those within 0.3 eV can differ, since a flatter band nearby can outweigh that state.", "In reality the 5f states of Th are much changed by spin–orbit coupling and by correlation, which are left out, so their figures are only a rough guide.", "The rest of the states lies in shells that aren't named, such as most elements' outer s, or in no orbital, as between the atoms. Most metals' empty p shells aren't projected on, so their neighbours' counts and shares take in part of that weight.", "The d shell of Th is wide enough to take in part of the neighbours' states, so its weight in the filled states can be too high.", "The f shell of Th is empty in the free atom, so its count is mixed in from other states, and its weight in the filled states depends much on the projection.", "r²SCAN puts the empty f levels of Th too low, so their share of the lowest empty states can be too high.", "These states are calculated without spin–orbit coupling, which would split Br 4p, In 5p, Pb 6p, Th 5f and Th 6d.", "The remaining notes are on the crystal's structure and ground state.", "Without spin–orbit coupling, the gap in r²SCAN+rVV10 of a halide of Tl or Pb is typically about 10% too narrow.", "With spin–orbit coupling a gap in r²SCAN+rVV10 is usually too narrow, so it needn't be nearer the real one than the gap without."], "caution": "The crystal's structure or ground state is in some doubt; see the notes after the results.", "structure": {"cell": {"a": 7.5, "b": 8.935, "c": 6.842, "beta": 94.79}, "sites": [["Pb", "1a", 0, 0, 0], ["In", "2l", 0.5, 0.2422, 0.5], ["Th", "1b", 0, 0.5, 0], ["Br", "2m", 0.2286, 0, 0.3761], ["Br", "2n", 0.1968, 0.5, 0.3638], ["Br", "4o", 0.2307, 0.265, 0.8807]], "relaxed_in": "r²SCAN+rVV10", "starting_structure": "a calculated one from the Alexandria database"}, "values": {"filled_shells": {"Pb 6s": {"electrons_per_atom": 2.0, "centre_eV": -7.45, "lower_mark_eV": -8.4, "upper_mark_eV": -1.8}, "Pb 6p": {"electrons_per_atom": 1.3, "centre_eV": null, "lower_mark_eV": null, "upper_mark_eV": -2.2}, "In 5s": {"electrons_per_atom": 1.9, "centre_eV": -2.32, "lower_mark_eV": -4.5, "upper_mark_eV": -0.2}, "In 5p": {"electrons_per_atom": 0.8, "centre_eV": null, "lower_mark_eV": null, "upper_mark_eV": -1.6}, "Th 6d": {"electrons_per_atom": 2.1, "centre_eV": null, "lower_mark_eV": null, "upper_mark_eV": -2.1}, "Th 5f": {"electrons_per_atom": 0.6, "centre_eV": -2.35, "lower_mark_eV": -3.1, "upper_mark_eV": -1.0}, "Br 4p": {"electrons_per_atom": 5.3, "centre_eV": -2.64, "lower_mark_eV": -4.0, "upper_mark_eV": -1.4}}, "shares_within_0.3_eV_of_the_valence_band_top_percent": {"Br 4p": 48, "In 5s": 44, "In 5p": 2, "Th 5f": 2, "Th 6d": 1, "Pb 6p": 1, "the rest": 2}, "shares_within_0.3_eV_of_the_conduction_band_bottom_percent": {"Th 5f": 61, "Pb 6p": 26, "Br 4p": 4, "In 5p": 4, "Th 6d": 1, "the rest": 4}, "shares_of_the_highest_filled_state_percent": {"Br 4p": 52, "In 5s": 41, "Th 5f": 4, "In 5p": 2, "the rest": 2}, "shares_of_the_lowest_empty_state_percent": {"Pb 6p": 43, "Th 5f": 39, "In 5p": 8, "Br 4p": 5, "the rest": 6}}, "ground_state": {"method": "r²SCAN+rVV10", "program": "our DFT code", "energy_above_hull_meV_per_atom": 83, "magnetic_order": "none"}, "notes_on_the_results": {"notes": ["Part of Pb 6p lies far down, among the s bands, which pull its lower mark down to −13.8 eV, and can pull its centre too, which comes out at −4.40 eV, so neither is given as a value.", "Part of In 5p lies far down, among the s bands, which pull its lower mark down to −14.6 eV, and can pull its centre too, which comes out at −4.59 eV, so neither is given as a value.", "Part of Th 6d lies far down, among the s bands, which pull its lower mark down to −15.0 eV, and can pull its centre too, which comes out at −4.64 eV, so neither is given as a value.", "The remaining notes are on the crystal's structure and ground state.", "The crystal's relaxation moved far from the starting structure."]}, "run_times": {"this_property": ["Our DFT code, r²SCAN+rVV10 single point with density of states (12 atoms, 48 k-points, 448-point k-mesh for the density of states): 84 s on 16 vCPUs (Intel Xeon)."]}}